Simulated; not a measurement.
{"formula": "NaScAs2O7", "space_group": "C2", "property": "band gap under pressure", "method": {"name": "r²SCAN, from cells of slightly less and more volume with the shape and atoms relaxed, at 0 K", "program": "dft", "known_error": "In our tests of r²SCAN on nine mostly stiff crystals without moments, the gap's dE/d ln V was on average 1.0 eV from the measured one and its dE/dP 7 meV per GPa, though a soft crystal's error per GPa can be many times that."}, "notes": ["The remaining notes are on the crystal's structure and ground state.", "The gap in r²SCAN is typically 20 to 30% too narrow, by our tests."], "caution": "Some of these results are doubtful; see the notes after them.", "values": {"gap_slope_with_pressure_meV_per_GPa": 42.6, "gap_slope_with_log_volume_eV": -4.25, "least_direct_gap_slope_with_log_volume_eV": -4.53, "hydrostatic_bulk_modulus_GPa": 99.6}, "structure": {"cell": {"a": 6.959, "b": 8.74, "c": 4.828, "beta": 101.97}, "sites": [["Na", "2a", 0, 0, 0], ["Sc", "2a", 0, 0.3851, 0], ["As", "4c", 0.2143, 0.7162, 0.414], ["O", "2b", 0, 0.7925, 0.5], ["O", "4c", 0.123, 0.2051, 0.2807], ["O", "4c", 0.1685, 0.5476, 0.2535], ["O", "4c", 0.2384, 0.3531, 0.8039]], "relaxed_in": "r²SCAN", "starting_structure": "a calculated one from the Materials Project"}, "ground_state": {"method": "r²SCAN", "program": "dft", "energy_above_hull_meV_per_atom": 0, "band_gap_eV": 4.62, "magnetic_order": "none"}, "notes_on_the_results": {"notes": ["With 2% less and more volume (steps of 0.02 in ln V), and the shape and atoms relaxed, the pressure changes by +2.06 and −1.92 GPa, which is a bulk modulus of 99.6 GPa. Each 1% of volume changes a by 0.35%, b by 0.41% and c by 0.26%, and the angles too.", "The r²SCAN gap changes by +82 meV when squeezed and by −88 meV when stretched, so dE/d ln V is −4.25 eV and dE/dP is 42.6 meV per GPa.", "The least direct gap changes by +89 meV when squeezed and by −92 meV when stretched, so its dE/d ln V is −4.53 eV and its dE/dP is 45.4 meV per GPa.", "Its elastic constants didn't settle whether the structure is mechanically stable, and these results are for it with its symmetry kept."]}, "run_times": {"this_property": ["r²SCAN relaxation in a fixed cell, 7 runs (11 atoms, 288 k-points): from 18 s (3 steps) to 37 s (6 steps) on 16 vCPUs (AMD EPYC), summing to 2.9 min.", "r²SCAN single point with band energies, 3 runs (11 atoms, 75 k-points): from 15 s (bands at 75 k-points) to 23 s (bands at 74 k-points) on 4 vCPUs (AMD EPYC), summing to 60 s.", "Together these used 50 vCPU-minutes."]}}